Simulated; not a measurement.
{"formula": "Ti5Mn4Cu", "space_group": "P4/mmm", "property": "magnetic moments under pressure", "method": {"name": "r²SCAN, from cells of slightly less and more volume with the shape and atoms relaxed, at 0 K", "program": "dft", "known_error": "In our tests of r²SCAN on three strongly magnetic metals, the net moment's fall with pressure was within 12% of the measured one in two of them, but three times too small in YFe₂, and in 29 crystals whose d ln m/d ln V was 1 or more, another meta-GGA found no magnetic order in half, and typically differed by a factor of two in the rest."}, "notes": ["The remaining notes are on the crystal's structure and ground state.", "r²SCAN can give a metal moments that are too large, or that the real one lacks, and can choose the wrong order."], "caution": "Some of these results are doubtful; see the notes after them.", "structure": {"cell": {"a": 3.016, "c": 15.096}, "sites": [["Ti", "1a", 0, 0, 0], ["Ti", "2g", 0, 0, 0.2055], ["Ti", "2g", 0, 0, 0.3936], ["Mn", "2h", 0.5, 0.5, 0.1002], ["Mn", "2h", 0.5, 0.5, 0.3029], ["Cu", "1d", 0.5, 0.5, 0.5]], "relaxed_in": "r²SCAN", "starting_structure": "a calculated one from the Open Quantum Materials Database"}, "values": {"log_moment_slope_with_log_volume": 6.9, "hydrostatic_bulk_modulus_GPa": 102}, "ground_state": {"method": "r²SCAN", "program": "dft", "energy_above_hull_meV_per_atom": 10, "magnetic_order": "antiferromagnetic", "kind_of_order_is_decided_in_this_method": false}, "notes_on_the_results": {"notes": ["With 2% less and more volume (steps of 0.02 in ln V), and the shape and atoms relaxed, in the same magnetic order, the pressure changes by +2.24 and −1.83 GPa, which is a bulk modulus of 102 GPa. Each 1% of volume changes a by 0.31% and c by 0.38%.", "The integral of the spin density's size, which is 0.98 μB per atom, changes by −11.99% when squeezed and by +15.63% when stretched, so d ln m/d ln V is 6.90.", "Its elastic constants didn't settle whether the structure is mechanically stable, and these results are for it with its symmetry kept.", "The remaining notes are on the crystal's structure and ground state.", "The magnetic order is undecided, since the lowest states are too close to rank with confidence."]}, "run_times": {"this_property": ["r²SCAN relaxation in a fixed cell, 5 runs (20 atoms, 324 k-points, spin-polarised): from 87 s (3 steps) to 3.1 min (5 steps) on 16 vCPUs (AMD EPYC), summing to 10 min."]}}